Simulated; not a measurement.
{"material": "amorphous Si₆₁Sr₁₆Al₁₃Ca₁₀ oxide", "family": "silicate glasses and oxynitrides", "design": {"base": "Si", "second": "Al", "second_percent": 13, "third": "Sr", "third_percent": 16, "fourth": "Ca", "fourth_percent": 10, "nitrogen": 0}, "nominal_atomic_percent": {"Al": 4.86, "Ca": 3.74, "O": 62.62, "Si": 22.8, "Sr": 5.98}, "method": "One cell of this glass, which learned potentials quenched from the melt and DFT then relaxed. One cell's values scatter about the glass's. Springs kept the hot anions from pairing. So fast a quench leaves more disorder than a real glass has, and the composition may really crystallise or unmix. VASP then calculated the cells in r²SCAN+rVV10 at one k-point, without spin. A cell counts as relaxed if no force is over 0.15 eV/Å. A learned potential proposes how the ions follow a strain or a field, and directions in which it slides are pinned. That can leave one cell's modulus a fifth too high. The moduli are Voigt's averages, an upper bound. Neighbours are counted within 1.32 times the cation's usual distance to its three nearest anions, and their means are over the cations. The mean bond length averages each kind of bond's median. The formation energy is from the elements' crystals and molecules, whose runs had their own cutoff and k-meshes, with no correction. The electrons' responses are plain r²SCAN's. The spectrum is of independent electrons on a finer mesh, with the empty bands raised by HSE06's shift. Tauc's line is fitted where α is 30,000 to 200,000 per cm, and no gap is given where it ends well below the cells' lowest transitions. The index is at 633 nm, from ε∞ in a finite field, with that spectrum's dispersion.", "check_against_measurements": {"summary": "Against measurements on dense films and bulk glasses of oxides and oxynitrides, this method's mean error, and its root-mean-square error in a change, were: density 1% low and 5% (45 cases); Young's modulus 18% low and 21% (29 cases); index 1% high and 3% (34 cases); dielectric constant κ 3% low and 37% (76 cases); Tauc gap 13% low and 23% (31 cases, and 1 with no value). Over amorphous materials of all sorts, they were 1% high and 2% for 50 bond lengths, and 1% high and 13% for 53 coordination numbers. No formation energy or thermal conductivity was compared.", "properties": {"density": {"bar": "met", "least_change_taken_as_resolved": "12%"}, "Young's modulus": {"bar": "missed, with an error in a change of 21% (23% among films), against a bar of 11% and 64% for predicting no change", "least_change_taken_as_resolved": "26%"}, "refractive index": {"bar": "missed, with an error in a change of 4.1% among films, against a bar of 3.5% and 19% for predicting no change", "least_change_taken_as_resolved": "7%"}, "dielectric constant κ": {"bar": "missed, with an error in a change of 37% (45% among films), against a bar of 15% and 90% for predicting no change", "least_change_taken_as_resolved": "57%"}, "Tauc gap": {"bar": "missed, with an error in a change of 23%, against a bar of 9% and 39% for predicting no change", "least_change_taken_as_resolved": "26%"}, "mean bond length": {"bar": "missed, with an error in a change of 2.7% among films, against a bar of 2% and 22% for predicting no change", "least_change_taken_as_resolved": "4%"}, "mean coordination number": {"bar": "missed, with an error in a change of 13% (15% among films), against a bar of 10% and 69% for predicting no change", "least_change_taken_as_resolved": "17%"}}}, "atoms_in_the_cell": {"Al": 4, "Ca": 4, "O": 62, "Si": 23, "Sr": 6}, "density_g_per_cm3": 2.818, "youngs_modulus_gpa": 65.597, "mean_coordination": 4.703, "mean_bond_length_angstrom": 1.97, "formation_energy_ev_per_atom": -3.123, "bulk_modulus_gpa": 44.42, "shear_modulus_gpa": 26.158, "failures": [], "structure_from_the_learned_potential": {"cubic_cell_side_angstrom": 11.297, "positions_angstrom": {"Al": [[1.309, 4.141, 10.218], [2.272, 9.712, 8.386], [8.553, 7.151, 8.709], [3.312, 9.63, 5.146]], "Ca": [[4.331, 0.516, 6.85], [3.059, 3.153, 5.144], [5.668, 8.887, 7.472], [7.002, 3.564, 3.707]], "O": [[3.327, 8.873, 3.509], [9.633, 2.503, 0.473], [1.564, 10.805, 2.788], [2.612, 7.991, 9.033], [2.404, 5.575, 10.067], [11.039, 4.894, 9.671], [1.119, 1.983, 6.797], [3.475, 9.608, 7.002], [4.184, 3.843, 1.308], [7.769, 0.612, 9.933], [0.858, 7.045, 6.226], [0.648, 0.88, 0.028], [7.433, 3.276, 6.294], [9.577, 6.114, 7.725], [1.718, 8.45, 1.54], [4.753, 2.767, 6.557], [7.177, 5.807, 3.862], [1.77, 2.817, 9.191], [3.141, 0.213, 4.793], [5.899, 10.66, 2.954], [10.255, 10.3, 10.343], [7.805, 8.256, 7.637], [6.218, 11.063, 7.901], [7.814, 9.501, 4.514], [2.853, 5.784, 7.483], [6.196, 8.108, 3.024], [10.711, 6.202, 1.159], [8.192, 6.825, 1.679], [2.735, 1.976, 2.749], [10.208, 7.523, 3.437], [3.7, 10.38, 1.383], [4.813, 3.119, 3.748], [0.684, 9.347, 7.67], [5.229, 9.465, 5.219], [0.822, 3.452, 0.498], [10.014, 2.603, 5.741], [10.656, 0.109, 5.751], [8.439, 1.204, 7.499], [2.606, 0.373, 8.283], [10.273, 8.774, 5.852], [10.738, 1.363, 2.173], [0.956, 1.702, 4.37], [0.439, 4.684, 7.149], [6.378, 2.36, 8.554], [5.942, 10.863, 0.257], [8.439, 0.223, 1.15], [5.489, 4.682, 10.54], [9.456, 3.56, 8.079], [9.942, 8.726, 1.135], [5.985, 4.816, 7.865], [7.886, 9.464, 10.868], [9.674, 7.794, 9.937], [1.545, 10.021, 10.061], [5.626, 6.084, 1.56], [7.425, 6.154, 9.628], [0.106, 0.699, 8.84], [2.056, 5.087, 5.057], [6.951, 3.893, 1.332], [5.013, 1.412, 1.665], [1.511, 9.201, 5.107], [8.36, 2.026, 3.08], [4.8, 6.715, 9.039]], "Si": [[1.458, 1.512, 8.327], [1.578, 5.634, 6.476], [2.092, 0.765, 3.653], [0.516, 8.65, 6.232], [5.115, 11.107, 1.625], [11.268, 2.13, 0.786], [2.591, 9.57, 2.252], [9.781, 7.244, 1.927], [6.049, 3.323, 7.276], [7.492, 10.998, 11.236], [11.287, 1.54, 5.676], [5.954, 5.581, 9.3], [4.206, 2.604, 2.368], [0.381, 11.089, 10.187], [9.114, 1.579, 1.804], [8.862, 2.662, 6.869], [5.589, 4.588, 0.876], [7.123, 0.93, 8.495], [10.477, 4.845, 8.149], [6.309, 9.442, 3.968], [3.153, 6.495, 8.923], [9.424, 9.034, 10.932], [6.773, 6.676, 2.575]], "Sr": [[8.938, 4.826, 0.064], [10.092, 10.115, 3.751], [8.586, 7.22, 5.407], [9.592, 10.258, 7.591], [0.909, 7.584, 10.816], [1.423, 6.969, 3.485]]}}, "structure_relaxed_by_dft": {"cubic_cell_side_angstrom": 11.274, "positions_angstrom": {"Al": [[1.331, 4.126, 10.23], [2.276, 9.694, 8.384], [8.546, 7.129, 8.684], [3.312, 9.61, 5.13]], "Ca": [[4.328, 0.501, 6.839], [3.039, 3.142, 5.142], [5.668, 8.865, 7.435], [6.926, 3.564, 3.698]], "O": [[3.331, 8.866, 3.488], [9.62, 2.504, 0.505], [1.523, 10.769, 2.795], [2.601, 7.971, 9.003], [2.416, 5.563, 10.073], [11.037, 4.867, 9.676], [1.158, 1.973, 6.788], [3.467, 9.591, 6.984], [4.128, 3.847, 1.236], [7.768, 0.626, 9.931], [0.842, 7.018, 6.276], [0.634, 0.85, 0.069], [7.438, 3.278, 6.273], [9.572, 6.082, 7.724], [1.703, 8.426, 1.538], [4.77, 2.745, 6.512], [7.116, 5.801, 3.827], [1.806, 2.821, 9.189], [3.131, 0.221, 4.765], [5.876, 10.666, 2.947], [10.221, 10.283, 10.316], [7.798, 8.234, 7.61], [6.212, 11.037, 7.902], [7.805, 9.459, 4.471], [2.86, 5.752, 7.484], [6.148, 8.109, 2.972], [10.672, 6.165, 1.131], [8.166, 6.822, 1.661], [2.692, 1.953, 2.679], [10.195, 7.479, 3.43], [3.665, 10.405, 1.382], [4.722, 3.188, 3.696], [0.684, 9.349, 7.661], [5.221, 9.451, 5.199], [0.854, 3.422, 0.525], [10.02, 2.604, 5.736], [10.669, 0.103, 5.736], [8.423, 1.192, 7.473], [2.625, 0.365, 8.292], [10.255, 8.748, 5.83], [10.719, 1.363, 2.214], [0.969, 1.734, 4.361], [0.448, 4.638, 7.144], [6.381, 2.371, 8.537], [5.921, 10.869, 0.256], [8.417, 0.235, 1.183], [5.48, 4.633, 10.472], [9.449, 3.525, 8.089], [9.936, 8.705, 1.137], [5.974, 4.823, 7.812], [7.86, 9.447, 10.883], [9.647, 7.774, 9.921], [1.543, 9.994, 10.055], [5.602, 6.08, 1.494], [7.418, 6.133, 9.6], [0.12, 0.715, 8.838], [2.056, 5.084, 5.056], [6.903, 3.872, 1.324], [5.009, 1.447, 1.667], [1.526, 9.143, 5.1], [8.346, 2.066, 3.114], [4.798, 6.709, 9.027]], "Si": [[1.484, 1.516, 8.33], [1.575, 5.609, 6.485], [2.072, 0.769, 3.63], [0.517, 8.622, 6.234], [5.09, 11.118, 1.619], [11.254, 2.116, 0.819], [2.571, 9.558, 2.24], [9.761, 7.215, 1.916], [6.052, 3.32, 7.245], [7.479, 10.989, 11.236], [0.017, 1.543, 5.673], [5.948, 5.567, 9.261], [4.145, 2.628, 2.316], [0.377, 11.063, 10.177], [9.094, 1.592, 1.841], [8.86, 2.651, 6.857], [5.552, 4.574, 0.834], [7.12, 0.932, 8.489], [10.472, 4.813, 8.154], [6.292, 9.427, 3.937], [3.153, 6.478, 8.92], [9.4, 9.017, 10.915], [6.733, 6.675, 2.532]], "Sr": [[8.9, 4.801, 0.06], [10.1, 10.081, 3.734], [8.576, 7.181, 5.376], [9.566, 10.229, 7.559], [0.897, 7.557, 10.796], [1.433, 6.957, 3.507]]}}, "run_times": ["melt and quench on the learned potential PET-MAD-S 1.6 (with VASP's single points, to correct its pressure), 6 runs (99 to 104 atoms): 5,470 to 5,700 s each on 4 vCPUs (AMD EPYC).", "r²SCAN+rVV10 relaxation in VASP, 6 runs (99 to 104 atoms): 271 to 753 s each on 16 vCPUs (AMD EPYC, Intel Xeon).", "r²SCAN response to a field in VASP, 4 runs (99 to 104 atoms): 961 to 2,027 s each on 16 vCPUs (AMD EPYC, Intel Xeon).", "r²SCAN+rVV10 force constants in VASP, 4 runs (99 to 104 atoms): 400 to 752 s each on 16 vCPUs (AMD EPYC, Intel Xeon).", "r²SCAN+rVV10 elastic constants in VASP, 6 runs (99 to 104 atoms): 720 to 1,165 s each on 16 vCPUs (AMD EPYC, Intel Xeon).", "HSE06 levels in VASP, 4 runs (99 to 104 atoms): 158 to 287 s each on 16 vCPUs (AMD EPYC, Intel Xeon).", "r²SCAN optical spectrum in VASP, 4 runs (99 to 104 atoms): 430 to 500 s each on 16 vCPUs (Intel Xeon).", "r²SCAN response to a field in VASP (again, by damped steps, as the Born charges had missed their sum rule) (102 atoms): 1,321 s on 16 vCPUs (Intel Xeon)."]}